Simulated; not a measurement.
{"formula": "CaPdAuSn2", "space_group": "P4/nmm", "property": "relaxed structure and formation energy", "method": {"name": "r²SCAN", "program": "dft", "known_error": "On alloys and other crystals with few anions or none in our tests, it missed measured formation enthalpies by 0.05 eV per atom and volumes by 1.5% on average. Its competing phases and elements may have used any of our builds. Put on one zero, their energies agreed within 0.13 meV per atom in nine of ten, but about one magnetic run in fifty ended in another state."}, "notes": ["A learned potential took the relaxation's first steps, and DFT finished it. No distortion of lower symmetry was looked for, except any that an order of spins or orbitals brings, so the crystal may be unstable against one.", "The values with spin–orbit coupling rest on a further run, with no atom moved. All the others leave it out.", "The hull is built from a list of measured and predicted phases of these elements, in the same method. Most of those were relaxed by a learned potential and then loosely by DFT, which in a few left the potential's cell as it was.", "In our tests the cohesive energies of 22 transition metals missed by 0.4 eV per atom on average, and a compound carries its elements' errors in proportion.", "The states at the Fermi level are averaged over about 0.1 eV.", "A label such as Sn1 counts that element's sites, in the structure's order.", "The formation energy is relative to fcc Ca, fcc Pd (ferromagnetic in r²SCAN, unlike the real metal; the moments lower that metal by about 10 meV per Pd atom), fcc Au and grey Sn.", "Our list of phases has no other structure of this formula, so none was compared.", "r²SCAN puts grey tin, the reference for Sn, about 0.1 eV per atom too far below white tin, the metal (against the real difference in Mehl et al., arXiv:2010.07168). So a metal's formation energy can be about 0.1 eV too high for each Sn atom, as our fit to measured intermetallics also finds, with a wide scatter. That changes its energy above the hull only where elemental Sn is a competing phase."], "values": {"formation_energy_eV_per_atom": -0.596, "energy_above_hull_meV_per_atom": 87, "cohesive_energy_eV_per_atom": 3.82, "band_gap_eV": 0.0, "states_at_fermi_level_per_eV_per_atom": 0.41, "unenhanced_sommerfeld_coefficient_mJ_per_K2_per_mol_of_atoms": 0.95, "density_g_per_cm3": 8.36, "volume_Å3_per_atom": 23.09, "magnetic_order": "none", "formation_energy_with_spin_orbit_eV_per_atom": -0.597, "band_gap_with_spin_orbit_eV": 0.0, "states_at_fermi_level_with_spin_orbit_per_eV_per_atom": 0.4, "dimensions_of_bonding": 3, "is_polar": false, "nearest_neighbours_Å": {"Pd–Sn": 2.59, "Au–Sn": 2.76, "Ca–Sn": 3.42}, "neighbours": {"Ca": "8 Sn (4 at 3.42 and 4 at 3.66 Å), 4 Pd at 3.53 Å and 4 Au at 3.53 Å [1 more Sn at 4.26 Å]", "Pd": "5 Sn (1 at 2.59 and 4 at 2.68 Å) and 4 Ca at 3.53 Å", "Au": "4 Sn at 2.76 Å, 4 Au at 3.22 Å and 4 Ca at 3.53 Å", "Sn1": "4 Pd at 2.68 Å, 4 Sn at 3.22 Å and 4 Ca at 3.66 Å [distorted cuboctahedron]", "Sn2": "1 Pd at 2.59 Å, 4 Au at 2.76 Å and 4 Ca at 3.42 Å"}, "lowest_mixture_of_other_formulas": [{"formula": "CaAuSn", "space_group": "Pnma", "share_of_atoms": 0.6, "formation_energy_eV_per_atom": -0.802, "structure_is_from": "the Materials Project"}, {"formula": "PdSn", "space_group": "Pnma", "share_of_atoms": 0.4, "formation_energy_eV_per_atom": -0.503, "structure_is_from": "the Materials Project"}], "energy_above_that_mixture_meV_per_atom": 87}, "structure": {"origin_choice": 2, "cell": {"a": 4.554, "c": 11.133}, "sites": [["Ca", "2c", 0.25, 0.25, 0.2428], ["Pd", "2c", 0.25, 0.25, 0.6274], ["Au", "2a", 0.75, 0.25, 0], ["Sn", "2b", 0.75, 0.25, 0.5], ["Sn", "2c", 0.25, 0.25, 0.8598]], "relaxed_in": "r²SCAN", "before_relaxation": {"source": "a calculated one from the Open Quantum Materials Database", "space_group": "P4/nmm", "origin_choice": 2, "cell": {"a": 4.64, "c": 11.04}, "sites": [["Ca", "2c", 0.25, 0.25, 0.2432], ["Pd", "2c", 0.25, 0.25, 0.626], ["Au", "2a", 0.75, 0.25, 0], ["Sn", "2b", 0.75, 0.25, 0.5], ["Sn", "2c", 0.25, 0.25, 0.8611]]}}, "notes_on_the_results": {"notes": ["No lower state came from starting with parallel spins."]}, "run_times": {"relaxation_and_ground_state": ["The learned potential PET-MAD, first guess at the structure, which DFT may not use (10 atoms): 14 s on 4 vCPUs (AMD EPYC).", "r²SCAN single point, 5 runs (10 atoms): from 11 s (128 k-points, light settings) to 29 s (384 k-points) on 4 vCPUs (Intel Xeon), summing to 98 s.", "r²SCAN relaxation (10 atoms, 192 k-points, 6 steps): 14 s on 16 vCPUs (Intel Xeon).", "r²SCAN single point with band energies (10 atoms, 196 k-points, bands at 111 k-points): 16 s on 16 vCPUs (Intel Xeon).", "r²SCAN single point with density of states (10 atoms, 147 k-points, 1,176-point k-mesh for the density of states): 9 s on 16 vCPUs (Intel Xeon).", "r²SCAN+SOC single point with density of states (10 atoms, 147 k-points, 1,176-point k-mesh for the density of states): 46 s on 16 vCPUs (Intel Xeon).", "Together these used 30 vCPU-minutes."]}}